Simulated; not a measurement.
{"step": "WBr5* + Si* → WBr4* + SiBr*", "face": "tetragonal WSi₂(112)", "about": "Part of a network of reactions for the thermal atomic layer deposition of WSi2 on itself. The slab was cut from the crystal at rev-vdW-DF2's lattice (a = 3.226, c = 7.858 Å), and is 8.4 Å thick, with its lowest 57% of atoms held and Si outermost. In rev-vdW-DF2 it had the lowest surface energy of 19 endings of 9 low-index faces that aren't polar, each in its smallest cell, at chemical potentials midway between those of the film's equilibria with its two neighbouring solids. In rev-vdW-DF2's tests of this slab with Cl, CO and an adatom, a finer k-mesh than the energies' moved an energy of adsorption by up to 0.005 eV (0.3%), a wider cell (where the site was the same) by 0.04 eV (2.4%), and more held layers by 0.09 eV (5.5%), where the percentages are of those energies' mean size. Its outer atoms shift off their symmetric places, in patterns that lie within 0.02 eV a cell of one another. The film is taken to be this form of the crystal, though it may grow in another, or be amorphous.", "method": "Plane-wave PAW DFT in our DFT code. rev-vdW-DF2 made the structures and vibrations, from starts that learned potentials proposed, and r²SCAN+rVV10, optB88-vdW and RPBE are single points on those structures. optB88-vdW is close kin to rev-vdW-DF2, so their agreement shows little, and RPBE has no dispersion, so it binds large fragments too weakly. A star marks what is adsorbed. Each fragment is alone in its cell on a clean face, where a film that grows is crowded and rough. Energies are electronic, with no zero-point energy unless they say so. The slab is W24Si60, with its lowest 48 atoms held, in a cell of 1.24 nm² by 25 Å, with a dipole correction. Its k-mesh is 2×2 shifted for structures and 3×3 for energies, which are extrapolated from a Gaussian smearing of 0.2 eV. Each energy had a search for lower electronic states. rev-vdW-DF2's also tested for a magnet, and the other methods have spin only where it found one. Wavenumbers are with the slab held still, so by the reduced mass the stretch of a bond to one of its atoms is too low, by up to about half where that atom is much the lighter. Reactants and products are each at their lowest found, and apart, from runs that aren't among those timed here. For a metal complex that any cycle doses, a whole silane, H2, O2, O3 and N2O, that is only among the forms in which it lands from the gas. Atoms count as bonded within 1.22 times the sum of their covalent radii plus 0.1 Å, and hollows of different stacking aren't told apart.", "search": "The learned potential PET-MAD began 18 scans and 40 guesses with the bonds half made, and refined the lowest, which it also tried at 24 other places. Another learned potential climbed from 32 copies of the lowest tops. DFT tried 2 of the lowest paths, and a lower one may exist. Moves between sites and conformers are taken to be faster than the step. One calculator jumped between all these structures, which is the likely cause of any warning on its trajectory's energy.", "known_errors": ["Against 15 barriers of small molecules on Ru, Rh, Ir and NiAl, derived from measurements (three are those of functionals that match molecular beams, one of them RPBE), the mean absolute error was 0.41 eV (46% of the mean size) in rev-vdW-DF2, 0.50 (55%) in r²SCAN+rVV10, 0.35 (39%) in optB88-vdW and 0.16 (18%) in RPBE. On average rev-vdW-DF2 put the 7 from the gas 0.56 eV (77%) too low, the 5 splittings on the surface 0.29 eV (31%) too low and the 3 recombinations 0.28 eV (22%) too high. In rev-vdW-DF2, 29 differences between them of over 0.2 eV (0.87 on average) were 58% off, and 86% had the right sign. So rev-vdW-DF2 missed our pass mark (0.2 eV and 25%, with differences under 50% off and 85% right in sign). RPBE met it. Trends between faces are barely tested. No measured case had a halogen, a precursor or a large ligand, or was on Mo or a silicide.", "In all 26 whole reactions that were checked against tabulated enthalpies (of metal halides, carbonyls and RuO₄), all four methods put the way from the gaseous precursor to the film too far uphill, by a mean 1.6 to 1.9 eV a molecule (47% to 57% of the mean size). Their spread doesn't show this error, and how it's shared among the steps is unknown.", "A random 162 steps were searched again on PET-MAD alone, about three times as hard and from another seed. In rev-vdW-DF2 its top was over 0.1 eV lower (about 14% of a typical barrier) in 24, and that much higher in 11. Only 10 of the lower ones were converged saddles that lead to the products, and those were at most 0.5 eV lower.", "As a test of the program alone, VASP made r²SCAN+rVV10 single points on the same structures for 1099 steps of smaller fragments without spin. Its barriers differed from our DFT code's by a mean 0.004 eV (0.6% of their mean size), and by at most 0.03."], "outcome": "The top is a saddle that was converged on DFT's forces, with a negative curvature along its mode. DFT relaxations from its two sides gave the structures before and after it. Those could stop at 0.05 eV/Å, so either may be a shelf and no true minimum.", "top_above_the_reactants_eV": {"rev-vdW-DF2": 0.85, "r²SCAN+rVV10": 0.84, "optB88-vdW": 0.84, "RPBE": 0.84, "range": "0.01 eV, 1% of their mean size (0.01 eV without RPBE)"}, "reaction_energy_eV": {"rev-vdW-DF2": -0.07, "r²SCAN+rVV10": 0.1, "optB88-vdW": -0.13, "RPBE": -0.06, "range": "0.23 eV, of values near zero (0.23 eV without RPBE)", "signs": "differ"}, "rates": {"about": "By transition-state theory, at kT/h over the highest in free energy of the top and the two sides, with no tunnelling, diffusion or count of equivalent paths. Where two fragments meet, a constant is per site, and is to be multiplied by both coverages. The adsorbate's atoms vibrate harmonically on a rigid slab, with imaginary modes and those under 50 cm⁻¹ raised to that, which understates the entropy of what is loosely bound.", "°C": [200, 300, 400], "forward": {"rev-vdW-DF2_zero_point_change_to_the_top_eV": 0.0, "rev-vdW-DF2_prefactor_over_the_top_at_300_°C_per_s": "3.3e+12", "log10_rate_constant_per_s": {"rev-vdW-DF2": [3.5, 5.1, 6.2], "r²SCAN+rVV10": [3.6, 5.1, 6.2], "optB88-vdW": [3.5, 5.1, 6.2], "RPBE": [3.6, 5.1, 6.2], "range": [0.1, 0.0, 0.0], "range_without_RPBE": [0.1, 0.0, 0.0]}}, "backward": {"rev-vdW-DF2_zero_point_change_to_the_top_eV": -0.02, "rev-vdW-DF2_prefactor_over_the_top_at_300_°C_per_s": "1.3e+12", "log10_rate_constant_per_s": {"rev-vdW-DF2": [2.5, 4.2, 5.4], "r²SCAN+rVV10": [4.4, 5.8, 6.7], "optB88-vdW": [1.9, 3.7, 4.9], "RPBE": [2.7, 4.4, 5.5], "range": [2.5, 2.1, 1.8], "range_without_RPBE": [2.5, 2.1, 1.8]}}}, "in_rev-vdW-DF2": {"apart": {"WBr5*": "W to 2 Si and 1 W; Br to 1 Si (×4)", "Si*": "Si to 4 Si and 1 W", "WBr4*": "W to 3 Si and 1 W; Br to 1 Si (×2)", "SiBr*": "Si to 2 Si and 1 W"}, "along_the_path": {"before": {"eV_against_the_top_on_the_structures_mesh": -0.55, "parting_W1–Br2_Å": 2.57, "forming_Br2–Si7_Å": 3.22, "bonded": "W to 2 Si and 1 W; Br to 1 Si (×4); Si to 4 Si and 1 W"}, "top": {"eV_against_the_top_on_the_structures_mesh": 0.0, "parting_W1–Br2_Å": 3.26, "forming_Br2–Si7_Å": 2.42, "bonded": "W to 2 Si and 1 W; Br to 1 Si (×3); Si to 4 Si and 1 W"}, "after": {"eV_against_the_top_on_the_structures_mesh": -1.53, "parting_W1–Br2_Å": 4.35, "forming_Br2–Si7_Å": 2.25, "bonded": "W to 4 Si and 1 W; Br to 1 Si (×2); Si to 4 Si and 1 W"}}, "at_the_top": {"bonds_to_the_slab_Å": {"W1–Si(s)": [2.48, 2.54], "W1–W(s)": [3.26], "Br3–Si(s)": [2.61], "Br4–Si(s)": [2.37], "Br6–Si(s)": [2.52], "Si7–Si(s)": [2.4, 2.48, 2.52, 2.61], "Si7–W(s)": [2.69]}, "own_bonds_Å": {"W1–Br3": 2.63, "W1–Br4": 2.76, "W1–Br5": 2.53, "W1–Br6": 2.72, "Br2–Si7": 2.42}, "bader_charge_e": -1.1, "bader_charges_e": {"W1": 1.01, "Br2": -0.48, "Br3": -0.42, "Br4": -0.53, "Br5": -0.45, "Br6": -0.46, "Si7": 0.23}, "work_function_eV": {"clean": 4.63, "with_it": 5.19}, "d_band_centre_of_the_bonded_atoms_when_clean_eV": -0.31, "moment_of_the_cell_μB": 1.04, "largest_move_of_a_slab_atom_Å": 0.62, "wavenumbers_cm-1": "90i 40 42 45 49 65 80 88 94 110 116 120 126 133 144 162 172 172 217 273 339", "structure_Å": "W1 0.00 0.00 1.79; Br2 3.12 -0.34 2.65; Br3 -0.27 2.57 2.30; Br4 -0.32 -2.69 2.29; Br5 0.06 -0.10 4.32; Br6 -2.68 -0.10 2.24; Si7 4.04 -0.21 0.41; W(s) 0.31 -1.26 -1.20; Si(s) -0.75 1.02 -0.41; Si(s) 1.61 0.66 0.03; Si(s) -1.13 3.51 0.03; Si(s) -0.91 -3.07 0.02; Si(s) -3.94 0.14 0.08; Si(s) 4.32 -0.52 -1.95; W(s) 3.49 1.90 -1.16; Si(s) 5.96 1.13 -0.39; Si(s) 2.66 -2.12 -0.49"}}, "notes": ["Past the top further bonds part, to give WBr3* + SiBr* + Br*, so the path doesn't end at the equation's products, and any backward rate follows only from detailed balance."], "doubts": ["Some of these results are doubtful; see the notes after them."], "notes_on_the_results": {"doubts": ["WBr4* moves distant atoms of the slab by up to 0.45 Å, so its energy may include a change of the face itself."]}, "run_times": ["a search for a fragment's poses with the learned potential PET-MAD (90 atoms): 1,563 s on 16 vCPUs (Intel Xeon).", "a search for a step's saddles with the learned potential PET-MAD (91 atoms): 2,908 s on 16 vCPUs (Intel Xeon).", "rev-vdW-DF2 search for a saddle and its ends in our DFT code, with the learned potential PET-MAD choosing the steps, 2 runs (91 atoms): 781 to 852 s each on 16 vCPUs (AMD EPYC).", "rev-vdW-DF2 relaxation of a slab in our DFT code (84 atoms): 26 s on 16 vCPUs (AMD EPYC).", "rev-vdW-DF2 single point on a slab in our DFT code, with a search for lower electronic states, 3 runs (84 to 91 atoms): 16 to 227 s each on 16 vCPUs (AMD EPYC).", "r²SCAN+rVV10 single point on a slab in our DFT code, with a search for lower electronic states, 2 runs (84 to 91 atoms): 82 to 610 s each on 16 vCPUs (AMD EPYC, Intel Xeon).", "optB88-vdW single point on a slab in our DFT code, with a search for lower electronic states, 2 runs (84 to 91 atoms): 29 to 162 s each on 16 vCPUs (AMD EPYC).", "RPBE single point on a slab in our DFT code, with a search for lower electronic states, 2 runs (84 to 91 atoms): 19 to 449 s each on 16 vCPUs (AMD EPYC, Intel Xeon).", "searches for saddles and their ends with a learned potential, and not DFT (91 atoms): 10 s on one shared H100.", "rev-vdW-DF2 force constants of an adsorbate by finite differences in our DFT code, 2 runs (91 atoms): 403 to 462 s each on 16 vCPUs (AMD EPYC, Intel Xeon)."]}